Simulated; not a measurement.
{"formula": "Co2O3", "space_group": "R-3c", "property": "band gap", "method": {"name": "HSE06, without phonons or spin–orbit coupling, but for the values that name the coupling", "program": "dft", "known_error": "In our tests on eight compounds of Cr, Fe, Co or Ni without moments, HSE06's gap was always wider than the measured one, by 0.5 to 2.3 eV, about as much as it lay above plain r²SCAN's."}, "notes": ["If this gap lies between the filled and the empty d levels of Co, HSE06 may overstate it, since in pyrite it sets such levels over 1 eV farther apart than GW does (Zhang and Jiang, 2021, Front. Chem. 9, 747972).", "HSE06's band edges were sought on its k-mesh, at points where the ground state's bands lie at or near their edges, and where its own levels pointed to a narrower gap. So a place that symmetry doesn't fix is usually taken from those bands, and is only rough.", "Coordinates of k are in the reciprocal axes of the conventional cell."], "values": {"band_gap_eV": 3.64, "gap_type": "indirect", "valence_top_at": "near k = (0.4, 0, 1)", "conduction_bottom_at": "near k = (0, 0.41, 0.81)", "least_direct_gap_eV": 3.73, "least_direct_gap_at": "near k = (0.07, 0.33, 0.85)", "band_gap_with_spin_orbit_eV": 3.64}, "measured": ["Measured on Co2O3 (phase not stated): band gap 1.8 eV (approximate value)."], "structure": {"cell": {"a": 4.767, "c": 12.938}, "sites": [["Co", "12c", 0, 0, 0.1528], ["O", "18e", 0.3028, 0, 0.25]], "relaxed_in": "r²SCAN+U (U = 2.3 eV on Co)", "starting_structure": "a calculated one from the Open Quantum Materials Database"}, "ground_state": {"method": "r²SCAN+U", "program": "dft", "energy_above_hull_meV_per_atom": 44, "band_gap_eV": 2.34, "magnetic_order": "none"}, "notes_on_the_results": {"notes": ["Spin–orbit coupling doesn't change the gap in r²SCAN on this structure, and so is taken not to change HSE06's."]}, "run_times": {"this_property": ["HSE06 single point with band energies (10 atoms, 100 k-points, bands at 6 k-points): 10 s on 16 vCPUs (AMD EPYC).", "r²SCAN single point, 2 runs (10 atoms): 5 s (100 k-points) and 8 s (448 k-points) on 4 vCPUs (AMD EPYC).", "r²SCAN single point with band energies, 2 runs (10 atoms, 100 k-points): 6 s (bands at 14 k-points) and 9 s (bands at 101 k-points) on 4 vCPUs (AMD EPYC).", "r²SCAN+SOC single point with band energies (10 atoms, 100 k-points, with a search for the band edges over many further k-points): 6 s on 16 vCPUs (AMD EPYC).", "Together these used 6.1 vCPU-minutes.", "Of these, the runs added for a hybrid functional (methods run: HSE06) used 2.7 vCPU-minutes.", "Of these, the runs added for a study of the band edges with spin–orbit coupling (methods run: r²SCAN, r²SCAN+SOC) used 3.5 vCPU-minutes.", "A calculation may also rest on runs that weren't added for it."]}}